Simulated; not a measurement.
{"formula": "TiV2Ir", "space_group": "P4_2/mmc", "property": "Bader charges", "method": {"name": "r²SCAN, with Bader's analysis of the density", "program": "our DFT code", "known_error": "In our tests on over 100 crystals, our DFT code's and VASP's mean charges of an element differed by 0.01 e in the median, and by about 0.3 e at most, in perchlorates, where our DFT code's match a calculation with all the electrons."}, "notes": ["A Bader charge is not an oxidation state: in a salt it's usually smaller, and in an alloy it also counts how the atoms share the space.", "Our own script averages the atoms' charges, and gives any maximum of the density on a bond between two like atoms of a non-metal or metalloid to those atoms.", "Electrons between the atoms, as in an electride, count as an atom's unless the density has a maximum there.", "The values leave out spin–orbit coupling."], "caution": "The crystal's structure or ground state is in some doubt; see the notes after the results.", "structure": {"cell": {"a": 4.8, "c": 4.902}, "sites": [["Ti", "2e", 0, 0, 0.25], ["V", "4k", 0.2524, 0.5, 0.5], ["Ir", "2c", 0, 0.5, 0]], "relaxed_in": "r²SCAN", "starting_structure": "a calculated one from the Open Quantum Materials Database"}, "values": {"mean_charges_e": {"Ti": 1.14, "V": 0.71, "Ir": -2.57}, "mean_basin_volumes_Å3": {"Ti": 10.0, "V": 11.2, "Ir": 24.1}}, "ground_state": {"method": "r²SCAN", "program": "our DFT code", "energy_above_hull_meV_per_atom": 43, "magnetic_order": "antiferromagnetic", "kind_of_order_is_decided_in_this_method": false}, "notes_on_the_results": {"notes": ["The remaining notes are on the crystal's structure and ground state.", "The magnetic order is undecided, since the lowest states are too close to rank with confidence. Only some starts reach its moments, and DFT often gives such a metal moments that the real one lacks, so this one's may not be real."]}, "run_times": {"this_property": ["Our DFT code, r²SCAN single point with Bader charges (16 atoms, 350 k-points, spin-polarised): 31 s on 16 vCPUs (AMD EPYC)."]}}